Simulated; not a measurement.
{"formula": "Pt2SbTe", "space_group": "R3m", "property": "optical response and colour of a metal", "method": {"name": "r²SCAN+rVV10", "program": "dft", "known_error": "In our tests on 21 metals, its reflectance near 633 nm missed the measured one by 4 percentage points in the median, but by 19 to 28 in copper, TiN and AuAl₂, and in an earlier test by 38 in VN."}, "notes": ["The spectrum is that of independent particles, without local fields or spin–orbit coupling. The free electrons' damping isn't calculated, but taken as 0.1 eV. The transitions between bands are smeared by 0.1 eV, and their lifetimes, which would smooth peaks and dips, are left out.", "A reflectance is a flat surface's at normal incidence, and the colour is that of its mirror reflection in daylight. They and ε are means over polarisations. The film is free-standing and has that mean ε, and the sunlight is AM1.5G. The sphere is far smaller than the wavelength, and a value for a range is a mean over photon energy.", "Local fields would change ε most for light polarised perpendicular to its layers.", "The lowest plasmon is taken as the first energy at which ε₁ rises through zero with an ε₂ under 2, or under 5 if that zero is sharp. The strongest peak of energy loss can lie far higher. Over 8 eV ε₁ often grazes zero, so the plasmon can be many eV wide, and another zero could have counted. Its energy hasn't been tested against measurement."], "structure": {"cell": {"a": 3.958, "c": 19.856}, "sites": [["Pt", "3a", 0, 0, 0], ["Pt", "3a", 0, 0, 0.2588], ["Sb", "3a", 0, 0, 0.5308], ["Te", "3a", 0, 0, 0.7305]], "relaxed_in": "r²SCAN+rVV10", "starting_structure": "a calculated one from the Alexandria database"}, "values": {"unscreened_plasma_energy_of_free_electrons_eV": 6.58, "least_unscreened_plasma_energy_over_polarisations_eV": 4.98, "polarisation_of_plasmon_and_onset": "across c", "lowest_plasmon_eV": 14.83, "interband_onset_eV": null, "reflectance_percent": {"450 nm": 56, "550 nm": 64, "633 nm": 68, "650 nm": 69}, "permittivity_at_633_nm": {"ε1": -13, "ε2": 19}, "interband_ε2": {"0.5 eV": 68, "0.75 eV": 47, "1 eV": 36, "1.25 eV": 31, "1.5 eV": 27, "2 eV": 18, "3 eV": 12, "5 eV": 6.0}, "plasmonic_quality_−ε1/ε2_at_633_nm": 0.71, "colour_CIELAB": {"L*": 84, "a*": 1, "b*": 7, "C*": 7}, "sunlight_absorbed_by_an_opaque_piece_percent": 30, "daylight_through_a_10_nm_film_percent": 26, "width_of_hyperbolic_range_eV": 0.0, "absorption_of_a_small_sphere_in_water_um2_per_um3": {"400 to 700 nm": 17, "700 to 1350 nm": 3.8}, "mean_interband_ε2_from_800_to_2500_nm": 40}, "ground_state": {"method": "r²SCAN+rVV10", "program": "dft", "energy_above_hull_meV_per_atom": 78, "magnetic_order": "none"}, "notes_on_the_results": {"notes": ["The free electrons' plasma energy is 6.58 eV (7.3 across c and 5.0 along c). The plasmon is given for light polarised across c, where the crystal conducts best. With the transitions between bands, the lowest plasmon lies at 14.83 eV, where that polarisation's ε₁ rises through zero and ε₂, with the free electrons' part, is 1.3.", "Up to 8 eV, the mean ε₂ of the transitions between bands has a local peak of 69 at 0.5 eV. For light polarised across c, the ε₂ of the transitions between bands is already over 1 at 0.3 eV, the lowest energy that is looked at, so no onset is given. A clear window, in which it stays under 1 just above the plasmon, is looked for only where the plasmon lies under 5 eV.", "At 633 nm, by axis, ε is −17 + 21i across c and −6.9 + 16i along c. Depending on the polarisation, it reflects 72% across c and 60% along c, a contrast of 12 points.", "The absorption of a small sphere of it in water has no strong, clear peak between 0.5 and 5 eV, but rises to 85 μm² per μm³ by 5 eV. The sphere's plasmon needs ε₁ near −3.5 and a small ε₂."]}, "run_times": {"this_property": ["r²SCAN+rVV10 single point with independent-particle optics (4 atoms, 864 k-points, 71 bands, k·p interpolation between the k-points): 88 s on 4 vCPUs (Intel Xeon)."]}}